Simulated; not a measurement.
{"formula": "MgFeCo2C", "space_group": "C2/m", "property": "magnetic ground state among collinear orders", "method": {"name": "r²SCAN", "program": "dft", "known_error": "On metals of V to Ni other than oxides and halides in our tests, it told rightly whether a magnet has a net moment or is an antiferromagnet in 82 of 96, made strong magnets' net moments 14% too large on average, and gave moments to 13 of 22 that have no magnetic order. Its competing phases and elements may have used any of our builds. Put on one zero, their energies agreed within 0.13 meV per atom in nine of ten, but about one magnetic run in fifty ended in another state."}, "notes": ["The moments are spins alone, and a site's is that within a sphere whose radius is about 0.4 of its atom's shortest bond.", "r²SCAN puts the magnetic metals Cr, Fe and Co too low in energy beside many of their compounds, so one that has been made can seem unstable, most of all where that element is among its competing phases.", "Plain r²SCAN's moments in the antiferromagnetic metals that we tested were about right where the measured ones are large, but 1 to 2 μB too high where those are about 2 μB or less. Plain r²SCAN also gives moments, small or large, to many metals that have no magnetic order."], "caution": "Some of these results are doubtful; see the notes after them.", "values": {"magnetic_order": "antiferromagnetic", "kind_of_order_is_decided_in_this_method": true, "net_moment_μB_per_formula_unit": 0.0, "site_moments_μB": {"Fe": [2.13, -2.13], "Co": [1.4, -1.4]}, "list_of_orders": [{"order": "the ground state's order (spins opposed in half of the Co–Co pairs at 2.70 Å, half of the Co–Fe pairs at 2.70 Å and all of the Fe–Fe pairs at 3.84 Å)", "energy_meV_per_magnetic_atom": -17.7}, {"order": "parallel spins", "energy_meV_per_magnetic_atom": 0}, {"order": "spins opposed in half of the Co–Co pairs at 2.70 Å, 1/4 of the Co–Fe pairs at 2.70 Å and none of the Fe–Fe pairs at 3.84 Å (0.9 to 1.3 μB on Co)", "energy_meV_per_magnetic_atom": 17.3}, {"order": "Co opposed to Fe (spins opposed in none of the Co–Co pairs at 2.70 Å, all of the Co–Fe pairs at 2.70 Å and none of the Fe–Fe pairs at 3.84 Å)", "energy_meV_per_magnetic_atom": 65}]}, "structure": {"cell": {"a": 5.4, "b": 5.48, "c": 3.832, "beta": 93.09}, "sites": [["Mg", "2a", 0, 0, 0], ["Fe", "2b", 0, 0.5, 0], ["Co", "4f", 0.25, 0.25, 0.5], ["C", "2d", 0, 0.5, 0.5]], "relaxed_in": "r²SCAN", "starting_structure": "a calculated one from the Alexandria database"}, "ground_state": {"method": "r²SCAN", "program": "dft", "energy_above_hull_meV_per_atom": 164}, "notes_on_the_results": {"notes": ["By their coarse meshes of k-points, the list's energies can be several meV off.", "The crystal's relaxation began in space group P4/mmm with 5 atoms in the primitive cell, and didn't keep that symmetry.", "Spins are parallel out to 2.66 Å, and opposed in all of the Co–Co pairs at 2.70 Å and in none at 2.74 Å.", "This is the lowest state found from 15 collinear starts. The list's distances and energies, per Fe or Co atom, are from rougher runs with fewer k-points, on the structure relaxed from parallel spins. With the two compared states relaxed and with the full k-points, this state lies 32 meV per Fe or Co atom below parallel spins. The list leaves out further states, from +23 up."]}}